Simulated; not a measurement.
{"series": "Mo adatoms at steps of Os", "what_changes": "the step", "about": "These values are gathered from the members' own records, and the series may have further members that aren't given here. A pair of members is compared in the methods that have both. The methods disagree on it if two put it in opposite orders, each by more than any stated margin, and it's otherwise too close to tell if one is within that margin. Signs are counted likewise. A percentage is null where the mean size is within the margin. Agreement between methods doesn't show that they're right.", "quantities": [{"quantity": "barrier for hopping along the step's foot, in eV", "methods_and_checks": ["Plane-wave PAW in the DFT code. Sites and paths were searched on a learned potential that was corrected to each member's first method, and were converged in every semilocal one, while any hybrid's values are single points. The steps lie only four to six rows apart, and wider terraces weren't tried. That, the slab's thinness and its k-mesh can each move a small value by a large part of itself. A barrier for hopping is the highest saddle on the lowest route that was found from the adatom's lowest site to a copy of it, less that site's energy. Against 5 measured barriers along steps, r²SCAN+rVV10's median error is 35% (0.27 eV), and against 10 measured Ehrlich–Schwoebel barriers it is 0.15 eV (120% of their mean size), with 0.68 eV the worst. PBEsol's are 39% and 136%, and RPBE's 30% and 98%. Always guessing the median measured value would err by 18% and 0.05 eV (44%), so both miss our marks. It was noticed afterwards that one measured descent probably counts from a trap at the step's brink. Counted so, r²SCAN+rVV10's median error falls to 0.10 eV (85%), which still misses. Real steps have kinks, at which descent can be easier."], "members": [{"member": "a B step (with a triangular microfacet) of Os(0001)", "r²SCAN+rVV10": 0.789, "PBEsol": 0.821, "RPBE": 0.75}, {"member": "an A step (with a square microfacet) of Os(0001)", "r²SCAN+rVV10": 1.463, "PBEsol": 1.493, "RPBE": 1.376}], "agreement": {"margin": 0.02, "all methods": {"on_each_member's_sign": {"agree": 2, "disagree": 0}, "on_each_pair's_order": {"agree": 1, "disagree": 0}}, "PBEsol against r²SCAN+rVV10": {"on_each_member's_sign": {"agree": 2, "disagree": 0}, "on_each_pair's_order": {"agree": 1, "disagree": 0}, "mean_difference": 0.031, "mean_absolute_difference_as_percent_of_the_mean_size": 2.8, "mean_absolute_difference_in_changes_between_members_as_percent_of_their_mean_size": 0.3}, "RPBE against r²SCAN+rVV10": {"on_each_member's_sign": {"agree": 2, "disagree": 0}, "on_each_pair's_order": {"agree": 1, "disagree": 0}, "mean_difference": -0.063, "mean_absolute_difference_as_percent_of_the_mean_size": 5.6, "mean_absolute_difference_in_changes_between_members_as_percent_of_their_mean_size": 7.1}}}, {"quantity": "Ehrlich–Schwoebel barrier, by a hop, in eV", "methods_and_checks": ["Plane-wave PAW in the DFT code. Sites and paths were searched on a learned potential that was corrected to each member's first method, and were converged in every semilocal one, while any hybrid's values are single points. The steps lie only four to six rows apart, and wider terraces weren't tried. That, the slab's thinness and its k-mesh can each move a small value by a large part of itself. An Ehrlich–Schwoebel barrier is the descent's saddle less that of the terrace's hop. Against 5 measured barriers along steps, r²SCAN+rVV10's median error is 35% (0.27 eV), and against 10 measured Ehrlich–Schwoebel barriers it is 0.15 eV (120% of their mean size), with 0.68 eV the worst. PBEsol's are 39% and 136%, and RPBE's 30% and 98%. Always guessing the median measured value would err by 18% and 0.05 eV (44%), so both miss our marks. It was noticed afterwards that one measured descent probably counts from a trap at the step's brink. Counted so, r²SCAN+rVV10's median error falls to 0.10 eV (85%), which still misses. Real steps have kinks, at which descent can be easier."], "members": [{"member": "a B step (with a triangular microfacet) of Os(0001)", "r²SCAN+rVV10": 0.246, "PBEsol": 0.306, "RPBE": 0.197}, {"member": "an A step (with a square microfacet) of Os(0001)", "r²SCAN+rVV10": 0.381, "PBEsol": 0.541, "RPBE": 0.378}], "agreement": {"margin": 0.02, "all methods": {"on_each_member's_sign": {"agree": 2, "disagree": 0}, "on_each_pair's_order": {"agree": 1, "disagree": 0}}, "PBEsol against r²SCAN+rVV10": {"on_each_member's_sign": {"agree": 2, "disagree": 0}, "on_each_pair's_order": {"agree": 1, "disagree": 0}, "mean_difference": 0.11, "mean_absolute_difference_as_percent_of_the_mean_size": 35.1, "mean_absolute_difference_in_changes_between_members_as_percent_of_their_mean_size": 74.1}, "RPBE against r²SCAN+rVV10": {"on_each_member's_sign": {"agree": 2, "disagree": 0}, "on_each_pair's_order": {"agree": 1, "disagree": 0}, "mean_difference": -0.026, "mean_absolute_difference_as_percent_of_the_mean_size": 8.3, "mean_absolute_difference_in_changes_between_members_as_percent_of_their_mean_size": 34.1}}}, {"quantity": "Ehrlich–Schwoebel barrier, by exchange, in eV", "methods_and_checks": ["Plane-wave PAW in the DFT code. Sites and paths were searched on a learned potential that was corrected to each member's first method, and were converged in every semilocal one, while any hybrid's values are single points. The steps lie only four to six rows apart, and wider terraces weren't tried. That, the slab's thinness and its k-mesh can each move a small value by a large part of itself. An Ehrlich–Schwoebel barrier is the descent's saddle less that of the terrace's hop. Against 5 measured barriers along steps, r²SCAN+rVV10's median error is 35% (0.27 eV), and against 10 measured Ehrlich–Schwoebel barriers it is 0.15 eV (120% of their mean size), with 0.68 eV the worst. PBEsol's are 39% and 136%, and RPBE's 30% and 98%. Always guessing the median measured value would err by 18% and 0.05 eV (44%), so both miss our marks. It was noticed afterwards that one measured descent probably counts from a trap at the step's brink. Counted so, r²SCAN+rVV10's median error falls to 0.10 eV (85%), which still misses. Real steps have kinks, at which descent can be easier."], "members": [{"member": "a B step (with a triangular microfacet) of Os(0001)", "r²SCAN+rVV10": 0.598, "PBEsol": 0.57, "RPBE": 0.556}, {"member": "an A step (with a square microfacet) of Os(0001)", "r²SCAN+rVV10": 0.372, "PBEsol": 0.373, "RPBE": 0.354}], "agreement": {"margin": 0.02, "all methods": {"on_each_member's_sign": {"agree": 2, "disagree": 0}, "on_each_pair's_order": {"agree": 1, "disagree": 0}}, "PBEsol against r²SCAN+rVV10": {"on_each_member's_sign": {"agree": 2, "disagree": 0}, "on_each_pair's_order": {"agree": 1, "disagree": 0}, "mean_difference": -0.0135, "mean_absolute_difference_as_percent_of_the_mean_size": 3.0, "mean_absolute_difference_in_changes_between_members_as_percent_of_their_mean_size": 12.8}, "RPBE against r²SCAN+rVV10": {"on_each_member's_sign": {"agree": 2, "disagree": 0}, "on_each_pair's_order": {"agree": 1, "disagree": 0}, "mean_difference": -0.03, "mean_absolute_difference_as_percent_of_the_mean_size": 6.2, "mean_absolute_difference_in_changes_between_members_as_percent_of_their_mean_size": 10.6}}}, {"quantity": "energy at the step's foot, from the terrace, in eV", "methods_and_checks": ["Plane-wave PAW in the DFT code. Sites and paths were searched on a learned potential that was corrected to each member's first method, and were converged in every semilocal one, while any hybrid's values are single points. The steps lie only four to six rows apart, and wider terraces weren't tried. That, the slab's thinness and its k-mesh can each move a small value by a large part of itself. It is negative where the step's foot binds the adatom more strongly than the terrace does. It wasn't checked against measurements."], "members": [{"member": "a B step (with a triangular microfacet) of Os(0001)", "r²SCAN+rVV10": -0.687, "PBEsol": -0.776, "RPBE": -0.549}, {"member": "an A step (with a square microfacet) of Os(0001)", "r²SCAN+rVV10": -1.517, "PBEsol": -1.513, "RPBE": -1.292}], "agreement": {"margin": 0.02, "all methods": {"on_each_member's_sign": {"agree": 2, "disagree": 0}, "on_each_pair's_order": {"agree": 1, "disagree": 0}}, "PBEsol against r²SCAN+rVV10": {"on_each_member's_sign": {"agree": 2, "disagree": 0}, "on_each_pair's_order": {"agree": 1, "disagree": 0}, "mean_difference": -0.0425, "mean_absolute_difference_as_percent_of_the_mean_size": 4.2, "mean_absolute_difference_in_changes_between_members_as_percent_of_their_mean_size": 11.2}, "RPBE against r²SCAN+rVV10": {"on_each_member's_sign": {"agree": 2, "disagree": 0}, "on_each_pair's_order": {"agree": 1, "disagree": 0}, "mean_difference": 0.181, "mean_absolute_difference_as_percent_of_the_mean_size": 16.5, "mean_absolute_difference_in_changes_between_members_as_percent_of_their_mean_size": 10.5}}}, {"quantity": "adsorption energy at the step's foot, in eV", "methods_and_checks": ["Plane-wave PAW in the DFT code. Sites and paths were searched on a learned potential that was corrected to each member's first method, and were converged in every semilocal one, while any hybrid's values are single points. The steps lie only four to six rows apart, and wider terraces weren't tried. That, the slab's thinness and its k-mesh can each move a small value by a large part of itself. An adsorption energy is from the clean slab and the free atom, and is negative where the atom binds. Against 26 measured adsorption energies of metal atoms, nearly all on metals, r²SCAN+rVV10's median error is 26% (0.53 eV; always guessing the measured median gives 15%), and it binds too strongly in 21. That misses our mark of 10%."], "members": [{"member": "a B step (with a triangular microfacet) of Os(0001)", "r²SCAN+rVV10": -5.665, "PBEsol": -6.768, "RPBE": -5.296}, {"member": "an A step (with a square microfacet) of Os(0001)", "r²SCAN+rVV10": -6.532, "PBEsol": -7.548, "RPBE": -6.074}], "agreement": {"margin": 0.02, "all methods": {"on_each_member's_sign": {"agree": 2, "disagree": 0}, "on_each_pair's_order": {"agree": 1, "disagree": 0}}, "PBEsol against r²SCAN+rVV10": {"on_each_member's_sign": {"agree": 2, "disagree": 0}, "on_each_pair's_order": {"agree": 1, "disagree": 0}, "mean_difference": -1.06, "mean_absolute_difference_as_percent_of_the_mean_size": 17.4, "mean_absolute_difference_in_changes_between_members_as_percent_of_their_mean_size": 10.0}, "RPBE against r²SCAN+rVV10": {"on_each_member's_sign": {"agree": 2, "disagree": 0}, "on_each_pair's_order": {"agree": 1, "disagree": 0}, "mean_difference": 0.413, "mean_absolute_difference_as_percent_of_the_mean_size": 6.8, "mean_absolute_difference_in_changes_between_members_as_percent_of_their_mean_size": 10.3}}}]}